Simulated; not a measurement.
{"formula": "La2Pt6SnB", "space_group": "R-3m", "property": "Bader charges", "method": {"name": "r²SCAN, with Bader's analysis of the density", "program": "our DFT code", "known_error": "In our tests on over 100 crystals, our DFT code's and VASP's mean charges of an element differed by 0.01 e in the median, and by about 0.3 e at most, in perchlorates, where our DFT code's match a calculation with all the electrons."}, "notes": ["A Bader charge is not an oxidation state: in a salt it's usually smaller, and in an alloy it also counts how the atoms share the space.", "Our own script averages the atoms' charges, and gives any maximum of the density on a bond between two like atoms of a non-metal or metalloid to those atoms.", "Electrons between the atoms, as in an electride, count as an atom's unless the density has a maximum there.", "The values leave out spin–orbit coupling."], "values": {"mean_charges_e": {"La": 1.7, "Pt": -0.72, "Sn": 0.56, "B": 0.36}, "mean_basin_volumes_Å3": {"La": 20.9, "Pt": 21.5, "Sn": 18.2, "B": 5.2}}, "structure": {"cell": {"a": 5.803, "c": 19.97}, "sites": [["La", "6c", 0, 0, 0.2761], ["Pt", "18h", 0.1626, 0.8374, 0.1062], ["Sn", "3a", 0, 0, 0], ["B", "3b", 0, 0, 0.5]], "relaxed_in": "r²SCAN", "starting_structure": "a calculated one from the Alexandria database"}, "ground_state": {"method": "r²SCAN", "program": "our DFT code", "energy_above_hull_meV_per_atom": 61, "magnetic_order": "none"}, "run_times": {"this_property": ["Our DFT code, r²SCAN single point with Bader charges (10 atoms, 675 k-points): 39 s on 4 vCPUs (AMD EPYC)."]}}